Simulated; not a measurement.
{"formula": "Li2IrO3", "space_group": "C2/m", "property": "the elastic constants, and the bulk, shear and Young's moduli", "method": {"name": "small strains, starting from the crystal as relaxed in RPBE", "program": "our DFT code", "run_in": "RPBE", "as_run": ["Our DFT code strained the relaxed crystal, in RPBE."], "by_quantity": ["bulk modulus: RPBE, Hill's mean"], "in_general": "The cell is strained slightly along each independent direction, its atoms are relaxed, and the elastic constants are read from the stresses, in the ground state's own method and magnetic order. The moduli are Hill's means for a dense polycrystal at 0 K. They say how a perfect crystal gives at first, and nothing of when it yields or breaks. Our DFT code, VASP or ABINIT gives the forces and stresses, and our own scripts fit the constants to them. Outside our DFT code they also relax the atoms, and they correct VASP's stress for its cutoff."}, "notes": ["Our DFT code strained the relaxed crystal, in RPBE."], "values": {"bulk_modulus_in_GPa": 110, "shear_modulus_in_GPa": 52, "Young's_modulus_in_GPa": 136}, "structure": {"cell": {"a": 5.392, "b": 8.573, "c": 5.306, "beta": 110.81}, "sites": [["Li", "2a", 0, 0, 0], ["Li", "2d", 0, 0.5, 0.5], ["Li", "4g", 0, 0.3371, 0], ["Ir", "4h", 0, 0.1554, 0.5], ["O", "4i", 0.255, 0, 0.7606], ["O", "8j", 0.256, 0.1753, 0.2831]], "relaxed_in": "RPBE", "starting_structure": "a calculated one from the Open Quantum Materials Database"}, "notes_on_the_results": {"notes": ["Elastic constants in GPa (atoms relaxed under strains of about 1%, x along a and y in the plane of a and b): C₁₁ = 213, C₁₂ = 78.1, C₁₃ = 66.1, C₂₂ = 263, C₂₃ = 45.1, C₃₃ = 174, C₄₄ = 41.7, C₅₅ = 32.6, C₆₆ = 61.5, C₁₅ = 26.6, C₂₅ = −10.2, C₃₅ = 12.9, C₄₆ = −2.5.", "A polycrystal, by Hill's mean: bulk modulus 110 GPa, shear modulus 52.4 GPa, Young's modulus 136 GPa, Poisson's ratio 0.29."]}, "run_times": {"this_calculation": ["Our DFT code, RPBE relaxation in a fixed cell for the elastic constants, 8 runs (12 atoms, 2,548 k-points): from 43 s (6 steps) to 4.9 min (8 steps) on 16 vCPUs, summing to 18 min."]}}